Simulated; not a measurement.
{"formula": "Ba2MgPt4Ga3", "space_group": "P-4m2", "property": "Bader charges", "method": {"name": "r²SCAN, with Bader's analysis of the density", "program": "our DFT code", "known_error": "In our tests on over 100 crystals, our DFT code's and VASP's mean charges of an element differed by 0.01 e in the median, and by about 0.3 e at most, in perchlorates, where our DFT code's match a calculation with all the electrons."}, "notes": ["Sites are numbered by element in the order of the structure's list, and are given only where an element's atoms differ by 0.05 e or more.", "A Bader charge is not an oxidation state: in a salt it's usually smaller, and in an alloy it also counts how the atoms share the space.", "Our own script averages the atoms' charges, and gives any maximum of the density on a bond between two like atoms of a non-metal or metalloid to those atoms.", "Electrons between the atoms, as in an electride, count as an atom's unless the density has a maximum there.", "The values leave out spin–orbit coupling."], "structure": {"cell": {"a": 4.465, "c": 10.692}, "sites": [["Ba", "2g", 0, 0.5, 0.2568], ["Mg", "1a", 0, 0, 0], ["Pt", "1c", 0.5, 0.5, 0.5], ["Pt", "1d", 0, 0, 0.5], ["Pt", "2g", 0, 0.5, 0.8649], ["Ga", "1b", 0.5, 0.5, 0], ["Ga", "2g", 0, 0.5, 0.6166]], "relaxed_in": "r²SCAN", "starting_structure": "a calculated one from the Alexandria database"}, "values": {"mean_charges_e": {"Ba": 1.29, "Mg": 1.53, "Pt": -1.34, "Ga": 0.42}, "charges_of_unlike_sites_e": {"Pt1": -0.95, "Pt2": -0.95, "Pt3": -1.74, "Ga1": 0.3, "Ga2": 0.48}, "mean_basin_volumes_Å3": {"Ba": 24.3, "Mg": 6.6, "Pt": 27.8, "Ga": 15.6}}, "ground_state": {"method": "r²SCAN", "program": "our DFT code", "energy_above_hull_meV_per_atom": 53, "magnetic_order": "none"}, "run_times": {"this_property": ["Our DFT code, r²SCAN single point with Bader charges (10 atoms, 384 k-points): 52 s on 4 vCPUs (AMD EPYC)."]}}